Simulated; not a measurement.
{"formula": "Tl3Ga9O2S13", "space_group": "P-6", "property": "piezoelectric response", "method": {"name": "r²SCAN, from the Berry phases and stresses of strained cells, the Born charges and the vibrations at Γ, at 0 K", "program": "dft", "known_error": "In our tests of r²SCAN on three crystals like wurtzite, d₃₃ was 2 to 20% from the measured one, and a soft crystal's coefficients, or those whose electrons' and atoms' parts largely cancel, can be much further off."}, "notes": ["The coefficients are the independent ones of one domain, in Voigt's notation, with x along a and y in the plane of a and b. e is for a held strain, and d for a free crystal. Both change sign in the inverted crystal.", "The values leave out spin–orbit coupling.", "The remaining notes are on the crystal's structure and ground state.", "The gap in r²SCAN is typically 20 to 30% too narrow, by our tests.", "With spin–orbit coupling a gap in r²SCAN is usually too narrow, so it needn't be nearer the real one than the gap without."], "caution": "Some of these results are doubtful; see the notes after them.", "structure": {"cell": {"a": 9.643, "c": 7.443}, "sites": [["Tl", "1a", 0, 0, 0], ["Tl", "1b", 0, 0, 0.5], ["Tl", "1c", "1/3", "2/3", 0], ["Ga", "3k", 0.072, 0.4566, 0.5], ["Ga", "6l", 0.4421, 0.2458, 0.2348], ["O", "2i", "2/3", "1/3", 0.2361], ["S", "1d", "1/3", "2/3", 0.5], ["S", "3j", 0.3616, 0.3337, 0], ["S", "3k", 0.3852, 0.3388, 0.5], ["S", "6l", 0.0222, 0.3176, 0.2453]], "relaxed_in": "r²SCAN", "starting_structure": "a calculated one from the Materials Project"}, "values": {"largest_longitudinal_e_C_per_m2": 0.68, "largest_longitudinal_d_pC_per_N": null, "largest_shear_d_pC_per_N": null, "size_of_hydrostatic_d_pC_per_N": 0.0, "largest_longitudinal_g_mV_m_per_N": 102, "largest_thickness_coupling_k2_percent": null, "largest_shear_thickness_coupling_k2_percent": null, "largest_clamped_film_e31f_C_per_m2": 1.04, "largest_harvesting_figure_GPa": null, "e_C_per_m2": {"e11": -0.66, "e22": -0.17}, "d_pC_per_N": null, "elastic_constants_GPa": {"C11": 62.3, "C12": 32.1, "C13": 19.7, "C33": 83.9, "C44": 16.5}}, "ground_state": {"method": "r²SCAN", "program": "dft", "energy_above_hull_meV_per_atom": 7, "magnetic_order": "none"}, "notes_on_the_results": {"notes": ["Strain coefficients, for a free crystal, as calculated but too unsure to count: d₁₁ = −22.0 and d₂₂ = −5.5 pC/N.", "The longitudinal e is largest in size along (x, y, z) = (0.57, 0.82, 0.00), at +0.68 C/m². Of that, −0.06 comes from the electrons with the atoms held, and +0.74 from the atoms' shifts.", "The coupling k² of a plate's longitudinal thickness vibration is too unsure to count as a result, since a strain or a vibration is so soft that a small error in its stiffness would change it by more than a quarter. A shear thickness vibration's k² is too unsure to count as a result, since a small error in the forces would change it by more than a quarter.", "In a film that its substrate holds in the plane, the transverse coefficient e₃₁,f, which is the charge on its faces for a stretch in the plane, is up to 1.04 C/m² in size, with the film's normal along (x, y, z) = (0.57, 0.82, 0.00). With that normal, e₃₁,f is −1.04 C/m² for a stretch along (x, y, z) = (0.82, −0.57, 0.00), against −0.22 for one across that. Of the −1.04, +0.09 comes from the electrons with the atoms held, and −1.13 from the atoms' shifts. Its square over the permittivity is too unsure to count as a result, since a small error in the forces would change that by more than a quarter.", "The strain coefficients d are too unsure to count one by one, since together they would change by more than a quarter with C₁₁, C₂₂, … C₆₆ each 1 GPa stiffer and the vibrations stiffer by their likely error. Most of that change comes from the vibrations, the lowest of which is at 17 cm⁻¹. So stiffened, the largest longitudinal d would be 16.7 pC/N and the largest shear coefficient would be 33.3 pC/N. A plate's largest voltage coefficient g is less sensitive, and is 102 mV m/N in size, with the field along (x, y, z) = (0.57, 0.82, 0.00). The crystal isn't polar, so an equal pressure on all sides gives no polarisation.", "Those oversensitive figures came out as follows: the longitudinal k² 3.8%, the shear k² 14.0%, e₃₁,f²/ε 5.4 GPa, the largest longitudinal d 22.7 pC/N and the largest shear coefficient 45.3 pC/N.", "The lowest vibration at Γ, at 17 cm⁻¹, is too near zero to tell whether the crystal would distort."]}, "run_times": {"this_property": ["r²SCAN DFPT Γ-point phonons, permittivity and Born charges with their ground state (27 atoms, 36 k-points, further k-points of its own for the field's response): 3.9 min on 16 vCPUs (Intel Xeon).", "r²SCAN single point with Berry-phase polarisation, 3 runs (27 atoms, 36 k-points): 65 to 68 s each on 4 vCPUs (Intel Xeon), summing to 3.3 min.", "r²SCAN single point with Berry-phase polarisation, 2 runs (27 atoms, 36 k-points): 31 to 34 s each on 16 vCPUs (Intel Xeon).", "Together these used 93 vCPU-minutes."]}}